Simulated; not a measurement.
{"formula": "Zn2FeNpO6", "space_group": "P-1", "property": "relaxed structure and formation energy", "method": {"name": "r²SCAN+U (U = 2.5 eV on Fe)", "program": "dft", "known_error": "On oxides and halides with a U in our tests, it missed measured formation enthalpies by 0.03 eV per atom and volumes by 1% on average."}, "notes": ["A learned potential took the relaxation's first steps, and DFT finished it. No distortion of lower symmetry was looked for, except any that an order of spins or orbitals brings, so the crystal may be unstable against one.", "The values with spin–orbit coupling rest on a further run, with no atom moved and the spins started along c. All the others leave it out. With Pa to Cm we haven't tested the coupling's effect on the formation energy against measurement, and it can differ much between functionals and between programs.", "The hull is built from a list of measured and predicted phases of these elements, in the same method. Most of those were relaxed by a learned potential and then loosely by DFT, which in a few left the potential's cell as it was.", "The energies of the metals with a U, and of O₂, F₂ and Cl₂, each have a shift that is fitted to measured formation enthalpies.", "A label such as O1 counts that element's sites, in the structure's order.", "The formation energy is relative to hcp Zn, Fe's fitted energy, α-Np and O₂'s fitted energy.", "Our list of phases has no other structure of this formula, so none was compared.", "A partly filled 5f shell has several states in r²SCAN, and a calculation can end in one that is up to 0.1 eV per atom above the lowest, with another gap and another ranking of the magnetic orders.", "The moments on neptunium are the spins alone, without the orbital moment, which opposes the spin and is usually as large or larger. The real moments on neptunium, and their order, may be quite different, or they may vanish.", "Neptunium has no stable isotope, so this crystal is radioactive.", "r²SCAN+U can choose the wrong magnetic order, or give one to a crystal that really has none."], "caution": "Some of these results are doubtful; see the notes after them.", "structure": {"cell": {"a": 5.245, "b": 5.312, "c": 5.714, "alpha": 90.58, "beta": 116.77, "gamma": 119.2}, "sites": [["Zn", "2i", 0.4346, 0.7194, 0.1394], ["Fe", "1a", 0, 0, 0], ["Np", "1g", 0, 0.5, 0.5], ["O", "2i", 0.1317, 0.7273, 0.2438], ["O", "2i", 0.1578, 0.8902, 0.7711], ["O", "2i", 0.4878, 0.599, 0.7654]], "relaxed_in": "r²SCAN+U (U = 2.5 eV on Fe)", "before_relaxation": {"source": "a calculated one from the Alexandria database", "space_group": "P-1", "cell": {"a": 5.329, "b": 5.383, "c": 5.777, "alpha": 90.47, "beta": 117.1, "gamma": 119.22}, "sites": [["Zn", "2i", 0.4343, 0.7202, 0.1407], ["Fe", "1a", 0, 0, 0], ["Np", "1g", 0, 0.5, 0.5], ["O", "2i", 0.1313, 0.7266, 0.2456], ["O", "2i", 0.1579, 0.8878, 0.7691], ["O", "2i", 0.4848, 0.5973, 0.7628]]}}, "values": {"formation_energy_eV_per_atom": -2.204, "energy_above_hull_meV_per_atom": 104, "band_gap_eV": 0.66, "gap_is_direct": false, "least_direct_gap_eV": 1.05, "density_g_per_cm3": 7.28, "volume_Å3_per_atom": 11.86, "magnetic_order": "ferromagnetic", "kind_of_order_is_decided_in_this_method": true, "net_moment_μB_per_formula_unit": 5.0, "formation_energy_with_spin_orbit_eV_per_atom": -2.231, "band_gap_with_spin_orbit_eV": 0.62, "dimensions_of_bonding": 3, "is_polar": false, "nearest_neighbours_Å": {"Zn–O": 1.95, "Fe–O": 2.04, "Np–O": 2.05}, "neighbours": {"Zn": "6 O (3 at 1.95 and 3 at 2.40 to 2.53 Å) [ZnO₆ octahedron, uneven bonds, angles 70 to 116°]", "Fe": "6 O (2 at 2.04 and 4 at 2.16 Å) [FeO₆ octahedron, angles 86 to 94°]", "Np": "6 O (2 at 2.05, 2 at 2.07 and 2 at 2.12 Å) [NpO₆ octahedron, angles 85 to 95°]", "O1": "2 Zn at 1.95 and 2.53 Å, 1 Np at 2.05 Å and 1 Fe at 2.16 Å", "O2": "2 Zn at 1.95 and 2.44 Å, 1 Fe at 2.04 Å and 1 Np at 2.12 Å", "O3": "2 Zn at 1.95 and 2.40 Å, 1 Np at 2.07 Å and 1 Fe at 2.16 Å"}, "shortest_distances_of_other_pairs_Å": {"Zn–Fe": 3.08, "Zn–Np": 3.12, "Zn–Zn": 3.3, "Fe–Np": 3.88}, "lowest_mixture_of_other_formulas": [{"formula": "Np2O5", "space_group": "C2/c", "share_of_atoms": 0.35, "formation_energy_eV_per_atom": -3.421, "structure_is_from": "the Materials Project"}, {"formula": "ZnFe2O4", "space_group": "Fd-3m", "share_of_atoms": 0.35, "formation_energy_eV_per_atom": -1.705, "structure_is_from": "the Materials Project"}, {"formula": "ZnO", "space_group": "P6_3mc", "share_of_atoms": 0.3, "formation_energy_eV_per_atom": -1.71, "structure_is_from": "the Materials Project"}], "energy_above_that_mixture_meV_per_atom": 104}, "notes_on_the_results": {"notes": ["Through its 6 O, Zn shares a face with 1 Np, edges with 3 Zn and 3 Fe, and corners with 3 Np. Through its 6 O, Fe shares edges with 6 Zn, and corners with 6 Np. Through its 6 O, Np shares faces with 2 Zn, and corners with 6 Zn and 6 Fe.", "Occupations of the d shells' natural orbitals, out of 1 for each spin, with U = 2.5 eV on Fe: Fe, majority 1.00 × 2, 0.99, 0.97 × 2 and minority 0.96, 0.14, 0.09, 0.04 × 2.", "The electrons with a U may settle in several states, and this is the lowest that a search found in this cell.", "The band gap runs from the top of the valence bands at the zone-boundary point k = (0.5, 0, 0) in the minority spin to the bottom of the conduction bands at the zone-boundary point k = (0, 0, 0.5) in the other. The least direct gap within one spin lies at the zone-boundary point k = (0.5, 0, 0). r²SCAN puts the filled 5f levels of neptunium too high and the empty ones too low, so the real gap may be much wider than r²SCAN's, as it was by 1.5 to 2 eV in our tests of three dioxides. Here k is in the reciprocal axes of the conventional cell."]}, "run_times": {"relaxation_and_ground_state": ["The learned potential PET-OMat, first guess at the structure, which DFT may not use (10 atoms): 9 s on 4 vCPUs (Intel Xeon).", "r²SCAN+U single point, 6 runs (10 atoms): from 27 s (180 k-points, light settings) to 5.8 min (100 k-points, spin-polarised) on 4 vCPUs (Intel Xeon), summing to 11 min.", "r²SCAN+U single point, 22 runs (spin-polarised): from 21 s (20 atoms, 90 k-points, light settings) to 14 min (40 atoms, 98 k-points) on 16 vCPUs (Intel Xeon), summing to 35 min.", "r²SCAN+U search for the lowest filling of the orbitals, 2 runs (10 atoms, 3×3×3 k-mesh, spin-polarised, light settings): 30 to 55 s each on 4 vCPUs (Intel Xeon).", "r²SCAN+U relaxation, 5 runs (spin-polarised): from 93 s (10 atoms, 392 k-points, 2 steps) to 7.6 min (20 atoms, 196 k-points, 6 steps) on 16 vCPUs (Intel Xeon), summing to 20 min.", "r²SCAN+U single point with band energies, 4 runs (10 atoms, spin-polarised): from 19 s (120 k-points, bands at 19 k-points) to 97 s (392 k-points, bands at 486 k-points) on 16 vCPUs (Intel Xeon), summing to 3.9 min.", "r²SCAN+U+SOC single point with band energies (10 atoms, 120 k-points, bands at 19 k-points): 2.1 min on 16 vCPUs (Intel Xeon).", "Together these used 17 vCPU-hours."]}}